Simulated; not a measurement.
{"property": "migration barrier of a dopant or an impurity", "host": "ZnTe", "host_structure": "zinc-blende", "guest": "Mn", "defect": "interstitial Mn", "charge": 2, "unpaired_electrons": 5, "choice_of_charge": "A rough first look in r²SCAN tried the charges +3, +2, +1 and 0, and set aside +3, for which it had no lowest form that held its carriers. This one was taken as the lowest of the rest over part of the gap. It needn't be the stable one at a given Fermi level.", "definition": "The highest point of the lowest path that was found on which the guest can travel without end in at least one direction, counted from the defect's lowest form (a form is a relaxed local minimum), at a fixed charge and spin. As for diffusion in equilibrium, the path needn't pass through that form, though a guest that starts there has to get out of it first. The guest may take a host atom's site while that atom stays beside it (within 3.3 Å for the lowest form, unless the path has a lower one, and about 4.7 Å on the way, or 0.3 Å more in the larger cell). It leaves out the energy to form the defect, and any trapping at others.", "method": "Plane-wave PAW DFT in our DFT code, on the host's r²SCAN lattice, with the supercell fixed and all atoms free. Forms were relaxed from many starts and joined by climbing-image elastic bands, in r²SCAN at 420 eV, in 64 sites with 2×2×2 k-points. The search then went on from its low forms and hops in 128 sites with one mean-value k-point. In all it took 55 relaxations and 19 bands in r²SCAN. r²SCAN's barrier is from single points on the deciding structures, at 520 eV with 2×2×2 k-points. HSE06's adds to each of those the change from r²SCAN to HSE06 in the 64-site cell, where both relaxed the forms and the bands. HSE06 had no search of its own. The number of unpaired electrons was held, and a path on which it changes could be lower. A charged cell has a uniform background, and no correction, which would nearly cancel in a barrier. There is no zero-point, thermal, spin–orbit or added dispersion term.", "known_errors": "Against measured barriers of interstitials, r²SCAN missed 13 in covalent semiconductors, mostly silicon, by 0.11 eV on average (at worst 0.75 too low); 5 of H, Li and He in TiO₂, SnO₂ and In₂O₃ by 0.42 eV on average (at worst 1.15 too low); and 10 loosely measured ones, most in nitrides, by 0.43 eV on average (at worst 1.15 too low). HSE06 did about as well. None was of a halogen or in HfO₂, ZrO₂ or Al₂O₃, and a measured barrier can include trapping or be along a harder direction. The search can miss a lower form or path. A second one, with other random starts and twice the effort, moved 3 of 97 barriers by over 0.1 eV. VASP, on the same structures, came within 0.02 eV of 18 r²SCAN barriers of closed-shell defects in hosts with a gap, on average, and 0.11 at worst.", "migration_barrier_eV": {"r2SCAN": 0.5, "HSE06": 0.56}, "r2SCAN_barrier_is_for_travel": "in all three dimensions", "directions": {"about": "These are r²SCAN's as relaxed, and those by extent count from form A. Directions and planes are in the conventional cell, and stand for their equivalents, which together may span more dimensions than one path does. All but the lowest had a lighter search, and so are upper bounds.", "r2SCAN_barriers_by_extent_of_travel_eV": {"in all three dimensions": 0.49}}, "path": {"about": "Structures and energies here are r²SCAN's as relaxed, before the final single points, and energies count from form A. A letter stands for all of a form's copies by symmetry, and a hop may be taken either way. Up to five of the lowest forms are listed, with those on the path. Other atoms than those named may lie well off their sites.", "forms": {"A": {"r2SCAN_energy_eV": 0.0, "is": "Mn between the sites. Nearest to the guest are 4 Te at 2.71 Å and 6 Zn at 3.15 to 3.17 Å."}, "B": {"r2SCAN_energy_eV": 0.11, "is": "Mn between the sites. Nearest to the guest are 4 Zn at 2.82 Å and 6 Te at 3.04 Å."}, "C": {"r2SCAN_energy_eV": 0.44, "is": "Mn on a site of Zn, with a displaced Zn atom 3.1 Å from it. Nearest to the guest are 4 Te at 2.69 to 2.76 Å and 1 Zn at 3.08 Å."}, "D": {"r2SCAN_energy_eV": 0.84, "is": "Mn on a site of Zn, with a displaced Zn atom 2.8 Å from it. Nearest to the guest are 4 Te at 2.64 to 2.73 Å and 1 Zn at 2.79 Å."}}, "hops": [{"hop": 1, "between": ["A", "B"], "largest_moves": "Mn by 2.6 Å", "r2SCAN_energies_along_it_eV": [0.0, 0.11, 0.39, 0.49, 0.4, 0.21, 0.11], "is_the_highest": true}], "a_sequence_of_hops_that_repeats": [1, 1], "at_the_highest_saddle": "Nearest to the guest are 3 Te at 2.64 Å and 3 Zn at 2.76 to 2.78 Å."}, "r2SCAN_as_relaxed_by_sites_in_the_supercell_eV": {"64": 0.5, "128": 0.49, "64, for the larger cell's form and saddle": 0.5}, "structures": {"about": "The cells are the host's r²SCAN ones. The atoms are those within 4.5 Å of the guest, in Å from it, as r²SCAN relaxed them. The saddle needn't lie beside the lowest form.", "space_group": "F-43m (216)", "conventional_cell_ang": [[6.114, 0.0, 0.0], [0.0, 6.114, 0.0], [0.0, 0.0, 6.114]], "supercell_ang": [[0.0, 12.227, 12.227], [12.227, 0.0, 12.227], [12.227, 12.227, 0.0]], "lowest_form": ["Mn 0.00 0.00 0.00", "Te 1.57 -1.56 -1.56", "Te 1.57 1.56 1.56", "Te -1.56 -1.57 1.57", "Te -1.56 1.57 -1.57", "Zn -3.15 0.00 0.00", "Zn 0.01 -3.16 0.00", "Zn 0.01 0.00 -3.16", "Zn 0.01 3.16 0.00", "Zn 0.01 0.00 3.16", "Zn 3.17 0.00 0.00"], "highest_saddle": ["Mn 0.00 0.00 0.00", "Te 0.88 2.33 0.87", "Te 0.88 -0.87 -2.33", "Te -2.33 -0.88 0.88", "Zn -0.73 0.75 2.56", "Zn -0.73 -2.56 -0.75", "Zn 2.57 0.75 -0.75", "Te -2.20 2.20 -2.20", "Zn -3.82 0.72 -0.73", "Zn -0.72 3.82 -0.73", "Zn -0.72 0.73 -3.82", "Te 0.84 -0.84 3.91", "Te 0.84 -3.91 0.84", "Te 3.91 -0.84 0.84", "Zn 2.37 -2.37 2.37"]}, "warnings_in_any_run_including_those_set_aside": {"cutoff_below_recommended": "The cutoff of 420 eV is below the recommended 500 eV.", "changed_orbitals": "An atom's p, d or f electrons moved to other orbitals or atoms between two SCF runs.", "neb_end_point": "The last end point is roughly 0.004 eV above its minimum, with a residual force of 0.0334 eV/Å, so the barrier from this end point is underestimated."}, "run_times": ["a first look at one charge, with several r²SCAN relaxations side by side, in our DFT code (65 atoms): 3,300 s on 16 vCPUs (AMD EPYC).", "a stretch of the search, which is many r²SCAN relaxations and elastic bands, in our DFT code, 3 runs (65 to 129 atoms): 1,474 to 6,059 s each on 32 vCPUs (AMD EPYC).", "r²SCAN single point, in our DFT code, 2 runs (65 atoms): 161 to 488 s each on 16 vCPUs (AMD EPYC).", "r²SCAN single point, at the higher cutoff and on the finer mesh, in our DFT code, 3 runs (129 atoms): 368 to 517 s each on 16 vCPUs (AMD EPYC).", "relaxations in r²SCAN and then in HSE06, in our DFT code, 2 runs (65 atoms): 924 to 1,025 s each on 16 vCPUs (AMD EPYC).", "elastic bands in r²SCAN and then in HSE06, with their ends' relaxations, in our DFT code (65 atoms): 1,496 s on 32 vCPUs (AMD EPYC).", "HSE06 single point, in our DFT code (65 atoms): 729 s on 16 vCPUs (AMD EPYC)."]}